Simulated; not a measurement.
{"formula": "Cs3Sb2I9", "space_group": "P-3m1", "property": "spin–orbit splittings at the band edges", "method": {"name": "r²SCAN with spin–orbit coupling", "program": "dft", "known_error": "In our tests on 11 semiconductors with no atom heavier than tellurium, r²SCAN's split-off energies were typically 5% under the measured ones (in Carrier and Wei, arXiv:cond-mat/0403409), while its gaps are usually too narrow, and its spin splittings have had only one test against measurement (Sakano et al., arXiv:1205.3005)."}, "notes": ["The bands, and so the gap, were made self-consistent with spin–orbit coupling, with no atom moved.", "The crystal has an inversion, which with time reversal keeps every level twofold, so no band's spins are split.", "Coordinates of k are in the reciprocal axes of the conventional cell.", "The remaining notes are on the crystal's structure and ground state.", "The gap of a halide in r²SCAN+rVV10 is typically 25 to 35% too narrow, by our tests.", "With spin–orbit coupling a gap in r²SCAN+rVV10 is usually too narrow, so it needn't be nearer the real one than the gap without."], "structure": {"cell": {"a": 8.39, "c": 10.364}, "sites": [["Cs", "1a", 0, 0, 0], ["Cs", "2d", "1/3", "2/3", 0.3294], ["Sb", "2d", "1/3", "2/3", 0.8105], ["I", "3e", 0.5, 0, 0], ["I", "6i", 0.1656, 0.8344, 0.6614]], "relaxed_in": "r²SCAN+rVV10", "starting_structure": "a measured one from the Crystallography Open Database"}, "values": {"r²SCAN_gap_without_the_coupling_eV": 1.55, "r²SCAN_gap_with_the_coupling_eV": 1.41, "valence_top_at": "near k = (0.1, 0.08, 0)", "conduction_bottom_at": "Γ", "valence_spin_splitting_meV": 0, "valence_spin_splitting_coefficient_α_eV_Å": 0, "conduction_spin_splitting_meV": 0, "conduction_spin_splitting_coefficient_α_eV_Å": 0}, "measured": ["Measured: band gap 2.05 eV (layered perovskite)."], "ground_state": {"method": "r²SCAN+rVV10", "program": "dft", "energy_above_hull_meV_per_atom": 0, "magnetic_order": "none"}, "notes_on_the_results": {"notes": ["Without the coupling, neither edge is a threefold level that lies clear of the other bands, so no split-off energy is given."]}, "run_times": {"this_property": ["r²SCAN single point, 2 runs (14 atoms): 10 s (18 k-points) and 1.7 min (100 k-points) on 4 vCPUs.", "r²SCAN single point with band energies (14 atoms, 18 k-points, bands at 35 k-points): 10 s on 16 vCPUs (AMD EPYC).", "r²SCAN single point with band energies, 2 runs (14 atoms, 18 k-points): 93 s (bands at 21 k-points) and 1.8 min (bands at 23 k-points) on 4 vCPUs (Intel Xeon).", "r²SCAN+SOC single point with band energies (14 atoms, 18 k-points, with a search for the band edges over many further k-points): 60 s on 16 vCPUs (Intel Xeon).", "Together these used 40 vCPU-minutes."]}}